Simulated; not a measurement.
{"subject": "Diffusion of one Ta adatom at an A step (with a square microfacet) of Rh(111)", "series": ["Adatoms at an A step (with a square microfacet) of Rh(111), in which the adatom changes", "Ta adatoms at an A step (with a square microfacet) of metals' close-packed faces, in which the substrate's metal changes"], "substrate": "The cell has Rh₈₀ and one adatom, in 10.69 × 11.02 Å at 90°, and is 24.1 Å high. It was cut from the fcc crystal (a = 3.780 Å in PBEsol), with close-packed rows along x, and its lowest 40 atoms are held. The slab is the vicinal (3 2 2) face, whose straight steps have no kinks and lie only four or five rows apart. The clean slab was relaxed in each semilocal method, also from one random shake, which found nothing lower by over 0.02 eV. No other reconstruction was tried, whatever the real face does.", "method": {"PBEsol": "Plane-wave PAW in the DFT code, with a cutoff of 420 eV (the middle of a smooth one), 3 × 3 k-points centred on Γ, Gaussian smearing of 0.15 eV extrapolated to zero, and a dipole correction. Sites and saddles were run without spin, unless a test of each found a lower magnetic state. Each site and saddle is converged to 0.03 eV/Å on DFT's own forces, and each saddle's DFT curvature along its path is negative or nearly zero, unless a doubt says otherwise. Forces had an SCF tolerance of 1e-6 eV an atom, which is looser than the default. Each energy had the default, and the program's search for lower electronic states. In a magnetic slab that search keeps the order of the slab's moments.", "r²SCAN+rVV10": "Converged in the same way at its own lattice constant (+0.2%), with a cutoff of 450 eV. Its points began at PBEsol's, and it had no search of its own for other sites or paths.", "RPBE": "Converged in the same way at its own lattice constant (+1.9%), with a cutoff of 420 eV. PBEsol's points didn't give its barriers, so it had a search of its own, from those paths.", "search": "The learned potential PET-MAD-S v1.6.0, corrected to this case's 34 PBEsol points, proposed the structures. From 18 unlike places it found 6 sites and traced 5 paths between sites, and 3 exchanges with one surface atom, of which DFT followed the lowest if it came within about 0.6 eV of the hops. Every energy here is DFT's, but which sites a saddle joins, and the stability of each point in other directions, rest on that corrected potential.", "left_out": "The energies have no zero-point or thermal part, and no spin–orbit coupling. The cell is neutral, and the surface has no defects but those named."}, "known_errors": ["Against 5 measured barriers along steps, r²SCAN+rVV10's median error is 35% (0.27 eV), and against 10 measured Ehrlich–Schwoebel barriers it is 0.15 eV (120% of their mean size), with 0.68 eV the worst. PBEsol's are 39% and 136%, and RPBE's 30% and 98%. Always guessing the median measured value would err by 18% and 0.05 eV (44%), so both miss our marks. It was noticed afterwards that one measured descent probably counts from a trap at the step's brink. Counted so, r²SCAN+rVV10's median error falls to 0.10 eV (85%), which still misses. Real steps have kinks, at which descent can be easier. On flat faces, mostly of metals, r²SCAN+rVV10's barriers have a median error of 26% against 87 measurements, which misses our mark of 20%.", "Against 26 measured adsorption energies of metal atoms, nearly all on metals, r²SCAN+rVV10's median error is 26% (0.53 eV; always guessing the measured median gives 15%), and it binds too strongly in 21. That misses our mark of 10%.", "A harder search from other starts, begun on another potential, was made for 7 random cases of this sort (1 slower one had not ended, and may do worse). It changed none of 27 barriers by over 0.03 eV, and 1 more had a value in only one of the searches. Rearranged structures are only met by chance, and it met one over 0.1 eV below the usual search's lowest in none of those cases.", "In 4 random cases at steps, one more layer with a finer k-mesh and more vacuum changed barriers by a mean of 0.02 eV (4% of their mean size) and at most 0.05 eV, and adsorption energies by a mean of 0.01 eV (1% or less of their mean size) and at most 0.01 eV. It changed one case's Ehrlich–Schwoebel barriers by more, from +0.09 to -0.06 eV by a hop, and from -0.07 to -0.16 by exchange. Wider terraces weren't tried. "], "meanings": "An adsorption energy is from the clean slab and the free atom, and is negative where the atom binds. The terrace's hop runs along the step, between the first and second rows behind the edge's own. A barrier for descending counts from the lowest site at the brink, or from the terrace's if the brink has none. An Ehrlich–Schwoebel barrier is the descent's saddle less that of the terrace's hop. In an exchange the adatom takes the place of an atom of the edge, and pushes it out to the step's foot. Exchange on the terrace and along the foot isn't covered, though on some (100) faces it is the terrace's easier move.", "doubts": ["Some of these results are doubtful; see the notes after them."], "energies_eV": {"barrier for hopping on the terrace": {"PBEsol": 0.414, "r²SCAN+rVV10": 0.4, "RPBE": 0.383}, "barrier for hopping along the step's foot": {"PBEsol": 0.702, "r²SCAN+rVV10": 0.69, "RPBE": 0.671}, "barrier for descending by a hop": {"PBEsol": 1.324, "r²SCAN+rVV10": 1.323, "RPBE": 1.209}, "Ehrlich–Schwoebel barrier, by a hop": {"PBEsol": 1.125, "r²SCAN+rVV10": 1.175, "RPBE": 1.024}, "barrier for descending by exchange": {"PBEsol": 0.294, "r²SCAN+rVV10": 0.244, "RPBE": 0.233}, "Ehrlich–Schwoebel barrier, by exchange": {"PBEsol": 0.094, "r²SCAN+rVV10": 0.096, "RPBE": 0.048}, "energy at the step's foot, from the terrace": {"PBEsol": -1.265, "r²SCAN+rVV10": -1.271, "RPBE": -1.082}, "adsorption energy at the step's foot": {"PBEsol": -10.004, "r²SCAN+rVV10": -9.419, "RPBE": -8.385}, "adsorption energy in the rearranged structure": {"PBEsol": -10.193}}, "agreement_between_methods": ["The barrier for hopping along the step's foot spans 0.031 eV among these 3 methods, or 5% of their mean size.", "The adsorption energy at the step's foot spans 1.619 eV among these 3 methods, or 17% of their mean size.", "Of descent by a hop and descent by exchange, descent by exchange is lower in PBEsol, r²SCAN+rVV10 and RPBE.", "They agree on the sign of each energy that more than one of them gives."], "rates_per_second": {"about": "At 25, 100, 250 and 400 °C, for crossing one copy of that saddle from the site that its barrier counts from, by transition-state theory with no tunnelling or recrossing. Every method takes PBEsol's prefactors, which treat the adatom alone, on a held slab, as a quantum harmonic oscillator. The prefactors haven't been checked against measurements, and an error of 0.1 eV in a barrier changes a rate 49-fold at 25 °C and 5.6-fold at 400 °C.", "hopping on the terrace": {"prefactor": "2.4e12, 2.4e12, 2.3e12, 2.3e12 (from vibrations of 2.9, 2.9 and 5.8 THz at the site, and 3.8 and 5.7 THz across the saddle)", "PBEsol": "2.4e5, 6.0e6, 2.4e8, 1.9e9", "r²SCAN+rVV10": "4.1e5, 9.3e6, 3.3e8, 2.4e9", "RPBE": "7.9e5, 1.6e7, 4.8e8, 3.2e9", "fastest_over_slowest": "3.3, 2.6, 2, 1.7"}, "hopping along the step's foot": {"prefactor": "2.6e12, 2.6e12, 2.6e12, 2.6e12 (from vibrations of 2.8, 2.9 and 4.9 THz at the site, and 2.9 and 5.3 THz across the saddle)", "PBEsol": "3.5e0, 8.6e2, 4.5e5, 1.4e7", "r²SCAN+rVV10": "5.7e0, 1.2e3, 5.9e5, 1.8e7", "RPBE": "1.2e1, 2.3e3, 8.9e5, 2.5e7", "fastest_over_slowest": "3.3, 2.6, 2, 1.7"}, "descending by a hop": {"prefactor": "2.2e12, 2.2e12, 2.2e12, 2.2e12 (from vibrations of 2.9, 3.0 and 5.7 THz at the site, and 4.0 and 5.6 THz across the saddle)", "PBEsol": "9.0e-11, 2.8e-6, 3.8e-1, 2.6e2", "r²SCAN+rVV10": "9.4e-11, 2.9e-6, 3.9e-1, 2.7e2", "RPBE": "7.9e-9, 1.0e-4, 4.9e0, 1.9e3", "fastest_over_slowest": "88, 36, 13, 7.3"}, "descending by exchange": {"prefactor": "2.4e12, 2.4e12, 2.3e12, 2.3e12 (assumed to be that for hopping on the terrace, so these rates may be tenfold off or more)", "PBEsol": "2.5e7, 2.5e8, 3.5e9, 1.5e10", "r²SCAN+rVV10": "1.8e8, 1.2e9, 1.0e10, 3.5e10", "RPBE": "2.7e8, 1.7e9, 1.3e10, 4.2e10", "fastest_over_slowest": "11, 6.7, 3.9, 2.9"}}, "sites_and_saddles_in_PBEsol": {"terrace site": {"nearest_neighbours_A": "3 Rh at 2.33", "distance_beyond_the_edge's_row_A": -2.99, "height_over_the_edge's_row_A": 1.77, "most_displaced_atom_of_the_slab": "Rh, by 0.15 Å", "adatom's_Bader_charge_e": 1.02, "adatom's_Hirshfeld_moment_muB": 0.0, "change_in_the_work_function_eV": -0.74, "atoms_around_the_adatom_A": "Ta 0.00 0.00 0.00; Rh 0.00 1.30 -1.93; Rh 1.43 -1.13 -1.45; Rh -1.43 -1.13 -1.45; Rh 0.00 -3.33 -1.13; Rh 2.69 1.19 -1.97; Rh -2.69 1.19 -1.97; Rh 0.00 -0.75 -3.80"}, "saddle on the terrace": {"energy_over_the_terrace_site_eV": 0.414, "nearest_neighbours_A": "1 Rh at 2.26, 1 Rh at 2.27, 1 Rh at 2.63", "distance_beyond_the_edge's_row_A": -3.42, "height_over_the_edge's_row_A": 1.75, "most_displaced_atom_of_the_slab": "Rh, by 0.22 Å", "adatom's_Bader_charge_e": 1.02, "adatom's_Hirshfeld_moment_muB": 0.0, "change_in_the_work_function_eV": -0.68, "adatom's_rough_share_of_the_motion_along_the_path": 0.9, "atoms_around_the_adatom_A": "Ta 0.00 0.00 0.00; Rh -0.66 -1.67 -1.37; Rh 0.86 0.92 -1.89; Rh -1.86 0.77 -1.70; Rh 2.08 -1.46 -1.32; Rh -3.28 -1.51 -1.42; Rh -0.56 3.08 -2.33; Rh 0.77 -1.16 -3.68; Rh 0.79 -3.77 -1.03; Rh 3.49 0.78 -1.88"}, "site at the brink": {"energy_over_the_terrace_site_eV": 0.215, "nearest_neighbours_A": "3 Rh at 2.32", "distance_beyond_the_edge's_row_A": -0.68, "height_over_the_edge's_row_A": 1.7, "most_displaced_atom_of_the_slab": "Rh, by 0.19 Å", "adatom's_Bader_charge_e": 0.98, "adatom's_Hirshfeld_moment_muB": 0.0, "change_in_the_work_function_eV": -0.71, "atoms_around_the_adatom_A": "Ta 0.00 0.00 0.00; Rh 0.00 1.33 -1.90; Rh 1.44 -1.13 -1.43; Rh -1.44 -1.13 -1.43; Rh 2.67 1.21 -1.91; Rh -2.67 1.21 -1.91; Rh 0.00 -0.78 -3.71"}, "saddle of the descent by a hop": {"energy_over_the_terrace_site_eV": 1.539, "nearest_neighbours_A": "2 Rh at 2.22", "distance_beyond_the_edge's_row_A": 0.87, "height_over_the_edge's_row_A": 1.55, "most_displaced_atom_of_the_slab": "Rh, by 0.16 Å", "adatom's_Bader_charge_e": 0.85, "adatom's_Hirshfeld_moment_muB": 0.0, "change_in_the_work_function_eV": -0.69, "adatom's_rough_share_of_the_motion_along_the_path": 0.94, "atoms_around_the_adatom_A": "Ta 0.00 0.00 0.00; Rh -1.46 0.50 -1.59; Rh 1.46 0.50 -1.59; Rh 0.00 2.74 -2.04; Rh -1.34 -1.49 -3.34; Rh 1.34 -1.49 -3.34; Rh 0.00 0.76 -3.88"}, "saddle of the descent by exchange": {"energy_over_the_terrace_site_eV": 0.508, "nearest_neighbours_A": "1 Rh at 2.26, 1 Rh at 2.33, 1 Rh at 2.52, 1 Rh at 2.64", "distance_beyond_the_edge's_row_A": -0.8, "height_over_the_edge's_row_A": 1.38, "most_displaced_atom_of_the_slab": "Rh, by 0.94 Å, with its neighbours 1 Ta at 2.26, 1 Rh at 2.44 Å", "adatom's_Bader_charge_e": 1.07, "adatom's_Hirshfeld_moment_muB": 0.0, "change_in_the_work_function_eV": -0.57, "adatom's_rough_share_of_the_motion_along_the_path": 0.29, "atoms_around_the_adatom_A": "Ta 0.00 0.00 0.00; Rh -0.77 -1.88 -1.00; Rh 1.03 1.29 -1.63; Rh -1.68 1.15 -1.48; Rh 2.16 -1.05 -1.09; Rh -3.16 -1.04 -1.13; Rh 0.97 -0.82 -3.37; Rh -1.68 -0.82 -3.32; Rh -0.36 3.44 -2.04; Rh -0.36 1.46 -3.85; Rh 3.65 1.17 -1.59"}, "site at the step's foot": {"energy_over_the_terrace_site_eV": -1.265, "nearest_neighbours_A": "2 Rh at 2.42, 2 Rh at 2.54, 1 Rh at 2.60", "distance_beyond_the_edge's_row_A": 2.2, "height_over_the_edge's_row_A": -0.09, "most_displaced_atom_of_the_slab": "Rh, by 0.13 Å", "adatom's_Bader_charge_e": 1.18, "adatom's_Hirshfeld_moment_muB": 0.0, "change_in_the_work_function_eV": -0.33, "atoms_around_the_adatom_A": "Ta 0.00 0.00 0.00; Rh 1.38 0.14 -1.98; Rh -1.38 0.14 -1.98; Rh -1.35 2.13 -0.29; Rh 1.35 2.13 -0.29; Rh 0.00 -2.11 -1.52; Rh 0.00 2.42 -2.54; Rh -2.69 -2.12 -1.63; Rh 2.69 -2.12 -1.63"}, "saddle along the step's foot": {"energy_over_the_terrace_site_eV": -0.562, "nearest_neighbours_A": "1 Rh at 2.29, 1 Rh at 2.40, 1 Rh at 2.63, 1 Rh at 2.68", "distance_beyond_the_edge's_row_A": 2.72, "height_over_the_edge's_row_A": -0.28, "most_displaced_atom_of_the_slab": "Rh, by 0.21 Å", "adatom's_Bader_charge_e": 1.13, "adatom's_Hirshfeld_moment_muB": 0.0, "change_in_the_work_function_eV": -0.33, "adatom's_rough_share_of_the_motion_along_the_path": 0.91, "atoms_around_the_adatom_A": "Ta 0.00 0.00 0.00; Rh 0.41 0.79 -2.11; Rh -1.02 -1.60 -1.47; Rh 0.39 2.59 -0.23; Rh 1.71 -1.52 -1.41; Rh -2.27 0.68 -1.84; Rh -2.27 2.70 -0.23; Rh 3.08 0.70 -1.92; Rh -0.96 2.98 -2.46; Rh 0.38 -3.85 -1.09; Rh 0.39 -1.24 -3.83; Rh 3.06 2.71 -0.26"}, "rearranged structure": {"energy_over_the_terrace_site_eV": -1.454, "nearest_neighbours_A": "1 Rh at 2.50, 1 Rh at 2.57, 1 Rh at 2.59, 1 Rh at 2.60, 1 Rh at 2.67, 1 Rh at 2.70, 1 Rh at 2.71, 1 Rh at 2.73", "distance_beyond_the_edge's_row_A": 0.13, "height_over_the_edge's_row_A": 0.01, "most_displaced_atom_of_the_slab": "Rh, by 2.61 Å, with its neighbours 1 Ta at 2.50, 2 Rh at 2.56, 1 Rh at 2.61, 1 Rh at 2.73 Å", "adatom's_Bader_charge_e": 1.31, "adatom's_Hirshfeld_moment_muB": 0.0, "change_in_the_work_function_eV": -0.2, "atoms_around_the_adatom_A": "Ta 0.00 0.00 0.00; Rh 1.33 -2.07 0.46; Rh -0.02 -1.92 -1.71; Rh 1.32 0.37 -2.19; Rh -1.33 0.37 -2.20; Rh -2.67 0.12 0.00; Rh 1.32 2.31 -0.41; Rh 2.71 0.09 0.01; Rh -1.33 2.35 -0.43; Rh -2.68 -1.91 -1.68; Rh 2.70 -1.90 -1.69; Rh 0.00 2.65 -2.68"}}, "clean_surface": {"work_function_eV": {"PBEsol": 5.1, "r²SCAN+rVV10": 5.03, "RPBE": 4.79}, "largest_Hirshfeld_moment_of_an_atom_muB": {"PBEsol": 0.0, "r²SCAN+rVV10": 0.74, "RPBE": 0.0}}, "free_atom": {"moment_muB": {"PBEsol": 3.0, "r²SCAN+rVV10": 3.0, "RPBE": 3.0}}, "notes_on_the_results": {"doubts": ["The search met a structure in which the atom has gone beneath the surface, or displaced or reacted with its atoms, and which is 0.19 eV lower in PBEsol and 0.32 eV lower in RPBE. So any barriers are those of a metastable adatom. In PBEsol that structure is the exchange's end.", "The clean slab is magnetic in r²SCAN+rVV10 (up to 0.74 μB on an atom), but not in PBEsol and RPBE. That magnetism may be an error of the functional, which its values then carry."]}, "run_times": ["r²SCAN+rVV10 relaxation of a bulk metal in the DFT code (1 atoms): 9 s on 8 vCPUs (AMD EPYC).", "r²SCAN+rVV10 relaxation of a clean slab (80 atoms): 2,381 s on 16 vCPUs (AMD EPYC).", "PBEsol relaxation of a bulk metal in the DFT code (1 atoms): 8 s on 8 vCPUs (AMD EPYC).", "PBEsol relaxation of a clean slab, 2 runs (80 atoms): 177 to 420 s each on 16 vCPUs (AMD EPYC).", "search for sites and paths on the learned potential PET-MAD-S v1.6.0 (81 atoms): 399 s on 8 vCPUs (AMD EPYC).", "PBEsol single points that steer the search in the DFT code, 6 runs (81 atoms): 13 to 20 s each on one H100.", "search for sites and paths on the learned potential PET-MAD-S v1.6.0, corrected to the DFT points so far, 7 runs (81 atoms): 267 to 376 s each on 8 vCPUs (AMD EPYC, Intel Xeon).", "PBEsol points that settle a minimum, and its search for lower states, in the DFT code, 5 runs (81 atoms): 35 to 41 s each on one H100.", "PBEsol points that settle a saddle, and its search for lower states, in the DFT code, 4 runs (81 atoms): 37 to 49 s each on one H100.", "PBEsol single point of a clean slab, with the search for lower states, in the DFT code (80 atoms): 501 s on 16 vCPUs (AMD EPYC).", "PBEsol states of a free atom in the DFT code (1 atoms): 16 s on 8 vCPUs (AMD EPYC).", "PBEsol single points for the adatom's vibrations in the DFT code, 6 runs (81 atoms): 23 to 28 s each on one H100.", "r²SCAN+rVV10 single point of a clean slab, with the search for lower states, in the DFT code (80 atoms): 631 s on 16 vCPUs (AMD EPYC).", "r²SCAN+rVV10 states of a free atom in the DFT code (1 atoms): 49 s on 8 vCPUs (AMD EPYC).", "r²SCAN+rVV10 points that settle a minimum, and its search for lower states, in the DFT code, 3 runs (81 atoms): 67 to 137 s each on one H100.", "r²SCAN+rVV10 points that settle a saddle, and its search for lower states, in the DFT code, 4 runs (81 atoms): 80 to 92 s each on one H100.", "RPBE relaxation of a bulk metal in the DFT code (1 atoms): 8 s on 8 vCPUs (AMD EPYC).", "RPBE relaxation of a clean slab, 2 runs (80 atoms): 194 to 525 s each on 16 vCPUs (AMD EPYC).", "RPBE single point of a clean slab, with the search for lower states, in the DFT code (80 atoms): 476 s on 16 vCPUs (AMD EPYC).", "RPBE states of a free atom in the DFT code (1 atoms): 17 s on 8 vCPUs (AMD EPYC).", "RPBE points that settle a minimum, and its search for lower states, in the DFT code, 4 runs (81 atoms): 36 to 43 s each on one H100.", "RPBE points that settle a saddle, and its search for lower states, in the DFT code, 5 runs (81 atoms): 40 to 80 s each on one H100.", "RPBE single points that steer the search in the DFT code (81 atoms): 18 s on one H100."]}